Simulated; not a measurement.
{"material": "amorphous Zr₆₄Si₃₆ oxide", "nominal_atomic_percent": {"O": 66.67, "Si": 12.0, "Zr": 21.33}, "how_its_cells_were_made": "The learned potential PET-MAD-S 1.6 cooled 6 melts of about 100 atoms (starting temperature 3700 to 4100 K) at 82 to 90 K/ps, with its pressure corrected to DFT's, to 45% of their starting temperature, and then to 300 K in a few ps. VASP, in r²SCAN+rVV10 without spin, then relaxed each glass's atoms and volume at 0 K. Springs kept the hot anions from pairing. So fast a quench leaves more disorder than a real glass has, and the composition may really crystallise or unmix.", "cells": 6, "density": {"method": "The volume that VASP's r²SCAN+rVV10 gave after the learned potential's quench.", "known_error": "It was 4% from the measured density (root mean square) in 45 oxide glasses and dense films.", "g_per_cm3": 4.37}, "thermal_conductivity": {"method": "Calculated by the harmonic theory of Allen and Feldman, in r²SCAN+rVV10 without spin, by our plane-wave PAW DFT code. That relaxed each cell's atoms again at its volume, to 0.003 eV/Å, and found its force constants by perturbation theory, at 500 eV and Γ. They were interpolated to 4×4×4 wavevectors, with the long-ranged forces of the Born charges. A mode's diffusivity sums its couplings to the others by the heat flux, and we gave that sum's delta function a Gaussian's standard deviation of 1.2 to 1.3 meV, which is four spacings of the lower half of the modes. The modes have Bose–Einstein statistics, and the structure is frozen at every temperature. Anharmonicity, the long free paths of sound waves, any electrons' heat and a film's interfaces are left out.", "known_error": "It usually reads low, and it failed its check on films. For about 55 bulk oxide glasses at room temperature, it gave a median 0.8 of the measured value, and 0.65 to 1.1 for eight in ten. About a quarter of those were measured as diffusivities, which we multiplied by our own heat capacities. For 19 oxide and nitride films the median was 0.8 too, but that range was 0.5 to 1.6, and it predicted the changes between one laboratory's films no better than assuming none. In–Zn and In–Ga–Zn oxides read 0.45 to 0.75, and no oxide of Hf or Zr could be checked. Other temperatures are nearly unchecked, and the cold values can be much lower still, as Si₃N₄'s was at 100 K.", "numerical_tests": "In tests on three to fourteen oxide cells each, other k-points, a higher cutoff or HSE06 moved the value at 300 K by under 2%. Twice the atoms moved Al₂O₃'s by 2%, and SiO₂'s by −1 ± 8%. VASP's force constants, with our own sum, agreed within 3% in two cells.", "at_300_k_w_per_m_k": 0.839, "its_standard_error_over_the_cells": 0.02, "by_cell_at_300_k_w_per_m_k": {"1": 0.868, "2": 0.778, "3": 0.812, "4": 0.825, "5": 0.889, "6": 0.864}, "thermal_diffusivity_at_300_k_mm2_per_s": 0.371, "by_temperature_w_per_m_k": {"100 K": 0.414, "150 K": 0.579, "200 K": 0.695, "250 K": 0.779, "300 K": 0.839, "400 K": 0.918, "500 K": 0.963, "600 K": 0.992}}, "minimum_thermal_conductivity": {"method": "Cahill and Pohl's formula, for comparison, with the speeds of sound from Voigt's averages of VASP's r²SCAN+rVV10 elastic constants. For those a learned potential proposed how the ions follow a strain.", "known_error": "For about 75 oxides and nitrides, the value at 300 K was a median 1.0 times the measured one, and 0.7 to 1.6 for eight in ten. Such cells' Young's moduli average about a fifth under the measured ones, so the speeds are probably a tenth low.", "longitudinal_and_transverse_speeds_km_per_s": [5.79, 3.15], "at_300_k_w_per_m_k": 1.1, "at_high_temperature_w_per_m_k": 1.2}, "thermodynamics": {"method": "Our harmonic sums over the same r²SCAN+rVV10 modes of our DFT code, at constant volume.", "known_error": "They weren't checked against measurements. They leave out anharmonicity, expansion, the glass transition and the configurational entropy.", "heat_capacity_j_per_g_k": {"100 K": 0.196, "150 K": 0.308, "200 K": 0.397, "250 K": 0.466, "300 K": 0.518, "400 K": 0.591, "500 K": 0.636, "600 K": 0.664}, "vibrational_entropy_at_300_k_j_per_k_and_mole_of_atoms": 17.0, "zero_point_energy_mev_per_atom": 81.2}, "vibrations": {"method": "Our sums over the same harmonic r²SCAN+rVV10 modes and Allen–Feldman diffusivities of our DFT code, with the cells pooled. A participation ratio is 1 where all atoms share a mode's energy equally.", "known_error": "They weren't checked against measurements. In four cells of various glasses, VASP's wavenumbers agreed within about 5 cm⁻¹ (root mean square). So small a cell describes the lowest band poorly, and overstates a localised mode's participation ratio.", "columns": ["per cent of the modes", "their mean diffusivity in mm²/s", "per cent of the conductivity at 300 K", "their mean participation ratio at Γ", "per cent of the infrared intensity at Γ, by the Born charges of every cell"], "by_wavenumber_per_cm": {"0 to 100": [6.0, 0.75, 17.1, 0.29, 0.5], "100 to 200": [16.1, 0.477, 28.5, 0.38, 3.9], "200 to 300": [16.6, 0.359, 20.6, 0.43, 10.1], "300 to 400": [14.2, 0.287, 12.6, 0.41, 15.8], "400 to 500": [12.6, 0.272, 9.2, 0.36, 17.0], "500 to 600": [10.5, 0.26, 6.1, 0.32, 12.9], "600 to 700": [6.1, 0.272, 3.1, 0.23, 6.4], "700 to 800": [4.0, 0.162, 1.0, 0.15, 4.5], "800 to 900": [4.1, 0.127, 0.6, 0.11, 7.9], "900 to 1000": [5.6, 0.155, 0.7, 0.14, 10.5], "1000 to 1100": [3.4, 0.211, 0.5, 0.1, 9.0], "1100 to 1200": [0.8, 0.19, 0.1, 0.04, 1.1], "1200 to 1300": [0.1, 0.045, 0.0, 0.02, 0.3]}}, "dielectric_response": {"method": "Perturbation theory in r²SCAN+rVV10 by our DFT code, on a shifted 2×2×2 mesh, with the ions' part from the harmonic modes at Γ. One soft mode can dominate that part in a cell, so these are medians over every cell.", "known_error": "These weren't themselves checked against measurements. In 356 oxide cells both constants were a median 2% above those of a method in VASP, whose static constant erred by about 25% against measured oxides. That one was 1.6 to 1.8 times too high for five of nine films with much La or Zr, and only 0.4 to 0.6 of the four highest measured constants, those of Nb₂O₅, SrTa₂O₆, LaLuO₃ and a bismuth borate.", "electronic_dielectric_constant": 3.75, "static_dielectric_constant": 14.8, "mean_born_charges_e": {"O": -2.23, "Si": 3.59, "Zr": 4.94}}, "run_times": ["r²SCAN+rVV10 relaxation, perturbation theory with a field and Allen–Feldman sums in our DFT code, 6 runs (99 to 102 atoms): 439 to 518 s each on 16 vCPUs (AMD EPYC)."]}